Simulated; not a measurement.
{"formula": "Ca4Hf4O11", "space_group": "Pm", "property": "second-order optical susceptibility", "method": {"name": "r²SCAN perturbation theory to third order, for the electrons at low frequency with the ions held", "program": "The DFT code, with our own scripts for the figures over directions", "known_error": "In our tests on CdTe, ZnGeP₂, GaAs and ZnO, whose gaps in r²SCAN are under 1.5 eV, the largest entries were 1.2, 1.2, 1.35 and 3.2 times those measured with infrared light (ZnO's by Zu et al., arXiv:2304.14532), and a smaller entry was far rougher."}, "notes": ["The response has local fields but no excitons, and keeps r²SCAN's own gap, which is about 1.1 eV on its k-mesh, though a mesh can miss the band edges.", "d is half of χ⁽²⁾, in Voigt's notation with x, y and z along a, b and c. Symmetry, and Kleinman's at low frequency, gives the entries that aren't listed, and all change sign in the inverted crystal.", "A powder's d is Kurtz and Perry's root mean square over orientations, which ignores phase matching. The largest d is a size, without its sign.", "The values leave out spin–orbit coupling."], "values": {"powder_d_pm_per_V": 14.5, "largest_d_with_pump_and_harmonic_polarised_alike_pm_per_V": 20.6, "light_polarised_for_that_d": "at θ = 46° from z and φ = 45° from x", "d_pm_per_V": {"d12": -15.3, "d33": -12.5, "d11": 11.1, "d31": -8.12, "d13": -7.47, "d32": -3.74}, "refractive_indices_for_light_polarised": {"at θ = 44° from z and φ = 0° from x": 2.228, "along b": 2.298, "at θ = 46° from z and φ = 180° from x": 2.309}, "miller_ratio_pm_per_V": 0.197}, "structure": {"cell": {"a": 5.575, "b": 7.962, "c": 5.728, "beta": 89.97}, "sites": [["Ca", "1a", 0, 0, 0], ["Ca", "1a", 0.4799, 0, 0.4953], ["Ca", "1b", 0.4967, 0.5, 0.5778], ["Ca", "1b", 0.9656, 0.5, 0.0968], ["Hf", "2c", 0.4896, 0.2503, 0.0442], ["Hf", "2c", 0.989, 0.2503, 0.547], ["O", "1a", 0.5932, 0, 0.0866], ["O", "1a", 0.8892, 0, 0.5868], ["O", "1b", 0.0859, 0.5, 0.5077], ["O", "2c", 0.1902, 0.1968, 0.2475], ["O", "2c", 0.293, 0.1988, 0.7482], ["O", "2c", 0.69, 0.2998, 0.344], ["O", "2c", 0.789, 0.3025, 0.8454]], "relaxed_in": "r²SCAN", "starting_structure": "a calculated one from the Open Quantum Materials Database"}, "ground_state": {"method": "r²SCAN", "program": "dft", "energy_above_hull_meV_per_atom": 68, "magnetic_order": "none"}, "notes_on_the_results": {"notes": ["Miller's ratio is the powder's d over the cube of the mean linear susceptibility. The run bounds its own numerical error at 0.02 pm/V in an entry of d.", "The remaining notes are on the crystal's structure and ground state.", "At its size, the gap in r²SCAN is typically 20 to 40% too narrow, by our tests, and can be under half the real one."]}, "run_times": {"this_property": ["r²SCAN DFPT Raman tensors and χ⁽²⁾ with their ground state (19 atoms, 48 k-points, 336-point k-mesh for the density and further k-points of its own for the field's response): 12 min on 16 vCPUs (AMD EPYC)."]}}